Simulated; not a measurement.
{"formula": "ZrAuGe2", "space_group": "I4/mmm", "property": "relaxed structure and formation energy", "method": {"name": "r²SCAN", "program": "dft", "known_error": "On alloys and other crystals with few anions or none in our tests, it missed measured formation enthalpies by 0.05 eV per atom and volumes by 1.5% on average. Its competing phases and elements may have used any of our builds. Put on one zero, their energies agreed within 0.13 meV per atom in nine of ten, but about one magnetic run in fifty ended in another state."}, "notes": ["A learned potential took the relaxation's first steps, and DFT finished it. No distortion of lower symmetry was looked for, except any that an order of spins or orbitals brings, so the crystal may be unstable against one.", "The values with spin–orbit coupling rest on a further run, with no atom moved. All the others leave it out.", "The hull is built from a list of measured and predicted phases of these elements, in the same method. Most of those were relaxed by a learned potential and then loosely by DFT, which in a few left the potential's cell as it was.", "In our tests the cohesive energies of 22 transition metals missed by 0.4 eV per atom on average, and a compound carries its elements' errors in proportion.", "The states at the Fermi level are averaged over about 0.1 eV.", "A label such as Ge1 counts that element's sites, in the structure's order.", "The formation energy is relative to ω-Zr (lower in r²SCAN than its usual form), fcc Au and diamond Ge."], "values": {"formation_energy_eV_per_atom": -0.422, "energy_above_hull_meV_per_atom": 75, "cohesive_energy_eV_per_atom": 4.64, "band_gap_eV": 0.0, "states_at_fermi_level_per_eV_per_atom": 0.47, "unenhanced_sommerfeld_coefficient_mJ_per_K2_per_mol_of_atoms": 1.1, "density_g_per_cm3": 9.93, "volume_Å3_per_atom": 18.12, "magnetic_order": "none", "formation_energy_with_spin_orbit_eV_per_atom": -0.43, "band_gap_with_spin_orbit_eV": 0.0, "states_at_fermi_level_with_spin_orbit_per_eV_per_atom": 0.48, "dimensions_of_bonding": 3, "is_polar": false, "nearest_neighbours_Å": {"Au–Au": 2.77, "Ge–Ge": 2.77, "Au–Ge": 2.78, "Zr–Ge": 2.83}, "neighbours": {"Zr": "8 Ge (4 at 2.83 and 4 at 2.93 Å) and 4 Au at 3.22 Å [distorted cuboctahedron]", "Au": "4 Au at 2.77 Å, 4 Ge at 2.78 Å and 4 Zr at 3.22 Å [cuboctahedron]", "Ge1": "4 Ge at 2.77 Å and 4 Zr at 2.93 Å", "Ge2": "4 Au at 2.78 Å and 4 Zr at 2.83 Å"}, "shortest_distances_of_other_pairs_Å": {"Zr–Zr": 3.91}, "lowest_mixture_of_other_formulas": [{"formula": "ZrGe2", "space_group": "Cmcm", "share_of_atoms": 0.562, "formation_energy_eV_per_atom": -0.625, "structure_is_from": "the Materials Project"}, {"formula": "ZrAu4", "space_group": "Pnma", "share_of_atoms": 0.312, "formation_energy_eV_per_atom": -0.464, "structure_is_from": "the Materials Project"}, {"formula": "Ge", "share_of_atoms": 0.125}], "energy_above_that_mixture_meV_per_atom": 75}, "structure": {"cell": {"a": 3.913, "c": 18.936}, "sites": [["Zr", "4e", 0, 0, 0.135], ["Au", "4c", 0, 0.5, 0], ["Ge", "4d", 0, 0.5, 0.25], ["Ge", "4e", 0, 0, 0.396]], "relaxed_in": "r²SCAN", "before_relaxation": {"source": "a calculated one, made by putting other elements into a structure from the Materials Project or the Crystallography Open Database and relaxing it with the learned potential PET-OMat", "space_group": "I4/mmm", "cell": {"a": 3.946, "c": 18.846}, "sites": [["Zr", "4e", 0, 0, 0.1356], ["Au", "4c", 0, 0.5, 0], ["Ge", "4d", 0, 0.5, 0.25], ["Ge", "4e", 0, 0, 0.3939]]}}, "notes_on_the_results": {"notes": ["Another structure of this formula, one built by analogy with a form of ZrCuGe₂, in space group P4/nmm, lies 8 meV per atom below the crystal. That structure has a formation energy of −0.430 eV per atom and 18.1 Å³ per atom, and is listed with 8 atoms in its primitive cell. On its own mesh of k-points, that structure's gap is zero in r²SCAN.", "No lower state came from starting with parallel or opposed spins."]}, "run_times": {"relaxation_and_ground_state": ["The learned potential PET-MAD, first guess at the structure, which DFT may not use (8 atoms): 17 s on 4 vCPUs (AMD EPYC).", "r²SCAN single point, 9 runs: from 5 s (8 atoms, 64 k-points, spin-polarised) to 35 s (16 atoms, 196 k-points, spin-polarised, light settings) on 4 vCPUs, summing to 1.7 min.", "r²SCAN single point, 4 runs: from 6 s to 11 s (both of those: 16 atoms, 128 k-points, spin-polarised, light settings) on 16 vCPUs (AMD EPYC), summing to 32 s.", "r²SCAN relaxation (8 atoms, 256 k-points, 5 steps): 17 s on 4 vCPUs (Intel Xeon 6975P-C).", "r²SCAN single point with band energies (8 atoms, 400 k-points, bands at 157 k-points): 22 s on 4 vCPUs (Intel Xeon 6975P-C).", "r²SCAN single point with density of states (8 atoms, 144 k-points, 1,152-point k-mesh for the density of states): 10 s on 4 vCPUs (AMD EPYC).", "r²SCAN+SOC single point with density of states (8 atoms, 144 k-points, 1,152-point k-mesh for the density of states): 32 s on 4 vCPUs (AMD EPYC 9R45).", "Together these used 22 vCPU-minutes."]}}